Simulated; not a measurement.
{"material": "amorphous Ta₀.₆Y₀.₄O₂.₁ on 4H-SiC", "family": "amorphous insulators on GaN and silicon carbide", "design": {"channel": "4H-SiC", "host": "Ta", "guest": "Y", "share": 0.4, "nitrogen": 0}, "what": "one periodic stack of amorphous Ta₀.₆Y₀.₄O₂.₁ and 4H-SiC(0001), with two interfaces", "formula": "Ta18Y12C120H24O75Si120", "method": "Quenched from the melt with the learned potential PET-MAD, and partly relaxed in r²SCAN with the channel's inner planes held. The barriers use this stack's line-up, HSE06 edges for the channel, and dielectric-dependent PBE0 edges for the vibrating glass. The channel is two mirrored halves, whose backs are capped with hydrogen and face each other across a gap.", "check_against_measurements": {"summary": "Barriers for holes were compared with 18 photoemission values from three groups, mostly of simple oxides on GaN. A change of insulator within one group's values was 0.63 eV off, against 1.03 eV for predicting no change, but among the metal oxides alone it was hardly better than predicting no change. Barriers for electrons failed the same check (1.6 eV off, no better than no change), and oxynitrides, the interface's own dipole and the other properties are unchecked.", "properties": {"barrier for holes": {"bar": "missed, with an error in a change of 0.63 eV, where 0.5 was allowed and predicting no change gives 1.03", "least_change_taken_as_resolved": "0.65 eV"}}, "failed": {"barrier for electrons": "an error in a change of 1.63 eV, against a bar of 0.50 and 1.60 for predicting no change"}}, "known_limit": "Against 12 measured cases on GaN and SiC, ten of this method's conduction edges were within about 0.8 eV, as often high as low. MgO's was about 3 eV too low, and that of an oxide of Al and Ti 1.5 eV too high. So a change in the barrier for electrons between insulators was no better than predicting none.", "caveats": ["By our own rule, a cell is partly crystallised if its cations' strongest Bragg peak is over half a perfect crystal's. Glassy ones have 0.15 to 0.4 of it, and some lie between.", "The hybrid's gaps of these glasses can miss those of real films by about 2 eV either way. Silica's is 9.9 eV against a measured 8.9 (Afanas'ev and Stesmans, 2000), and MgO's barriers on GaN are 2.3 eV for holes and 0.1 for electrons, against a measured 1.2 and 2.8 (Supardan and colleagues, 2019)."], "quench_ps": 13.8, "partly_crystallised": false, "strongest_bragg_peak_of_the_cations": 0.256, "barriers_ev": {"electrons": -0.39, "holes": 3.012}, "r2scan_gap_at_one_k_point_ev": 1.736, "largest_force_left_ev_angstrom": 0.2, "structure_from_learned_potential": {"lattice_angstrom": [[9.228, 5.328, 0.0], [-9.228, 5.328, 0.0], [0.0, 0.0, 44.437]], "sites_fractional": [["Si", 0.0006, 0.5013, 0.6164], ["Si", 0.1637, 0.8329, 0.6157], ["Si", 0.0002, 0.0001, 0.6158], ["Si", 0.1696, 0.3381, 0.6166], ["Si", 0.3344, 0.6723, 0.6155], ["Si", 0.3328, 0.1673, 0.618], ["Si", 0.5015, 0.5017, 0.6166], ["Si", 0.6676, 0.8364, 0.6163], ["Si", 0.5004, 0.0036, 0.6185], ["Si", 0.6705, 0.3392, 0.6201], ["Si", 0.8348, 0.6712, 0.6165], ["Si", 0.8386, 0.1671, 0.6186], ["C", 0.1667, 0.668, 0.6021], ["C", 0.3329, 0.0007, 0.603], ["C", 0.167, 0.1696, 0.603], ["C", 0.3355, 0.5041, 0.6025], ["C", 0.5015, 0.8372, 0.6027], ["C", 0.5014, 0.3344, 0.6039], ["C", 0.6661, 0.6686, 0.6025], ["C", 0.8342, 0.0013, 0.6023], ["C", 0.6706, 0.1705, 0.6051], ["C", 0.8348, 0.5028, 0.603], ["C", 0.0006, 0.8356, 0.6015], ["C", 0.0011, 0.3346, 0.603], ["Si", 0.1665, 0.6669, 0.5598], ["Si", 0.3334, 0.0003, 0.5605], ["Si", 0.1667, 0.1672, 0.5603], ["Si", 0.3338, 0.5006, 0.56], ["Si", 0.5003, 0.8342, 0.5602], ["Si", 0.5005, 0.3333, 0.5609], ["Si", 0.6664, 0.6668, 0.5601], ["Si", 0.8333, 0.0004, 0.56], ["Si", 0.6676, 0.1678, 0.5614], ["Si", 0.8332, 0.5, 0.5606], ["Si", 0.0001, 0.8337, 0.5596], ["Si", 0.9996, 0.3331, 0.5603], ["C", 0.1667, 0.5, 0.546], ["C", 0.3333, 0.8333, 0.546], ["C", 0.1667, 1.0, 0.546], ["C", 0.3333, 0.3333, 0.546], ["C", 0.5, 0.6667, 0.546], ["C", 0.5, 0.1667, 0.546], ["C", 0.6667, 0.5, 0.546], ["C", 0.8333, 0.8333, 0.546], ["C", 0.6667, 1.0, 0.546], ["C", 0.8333, 0.3333, 0.546], ["C", 0.0, 0.6667, 0.546], ["C", 0.0, 0.1667, 0.546], ["Si", 0.1667, 0.5, 0.5034], ["Si", 0.3333, 0.8333, 0.5034], ["Si", 0.1667, 1.0, 0.5034], ["Si", 0.3333, 0.3333, 0.5034], ["Si", 0.5, 0.6667, 0.5034], ["Si", 0.5, 0.1667, 0.5034], ["Si", 0.6667, 0.5, 0.5034], ["Si", 0.8333, 0.8333, 0.5034], ["Si", 0.6667, 1.0, 0.5034], ["Si", 0.8333, 0.3333, 0.5034], ["Si", 0.0, 0.6667, 0.5034], ["Si", 0.0, 0.1667, 0.5034], ["C", 0.1667, 0.6667, 0.4892], ["C", 0.3333, 0.0, 0.4892], ["C", 0.1667, 0.1667, 0.4892], ["C", 0.3333, 0.5, 0.4892], ["C", 0.5, 0.8333, 0.4892], ["C", 0.5, 0.3333, 0.4892], ["C", 0.6667, 0.6667, 0.4892], ["C", 0.8333, 0.0, 0.4892], ["C", 0.6667, 0.1667, 0.4892], ["C", 0.8333, 0.5, 0.4892], ["C", 0.0, 0.8333, 0.4892], ["C", 0.0, 0.3333, 0.4892], ["Si", 0.1667, 0.6667, 0.4467], ["Si", 0.3333, 0.0, 0.4467], ["Si", 0.1667, 0.1667, 0.4467], ["Si", 0.3333, 0.5, 0.4467], ["Si", 0.5, 0.8333, 0.4467], ["Si", 0.5, 0.3333, 0.4467], ["Si", 0.6667, 0.6667, 0.4467], ["Si", 0.8333, 0.0, 0.4467], ["Si", 0.6667, 0.1667, 0.4467], ["Si", 0.8333, 0.5, 0.4467], ["Si", 0.0, 0.8333, 0.4467], ["Si", 0.0, 0.3333, 0.4467], ["C", 1.0, 0.5, 0.4327], ["C", 0.1667, 0.8333, 0.4327], ["C", 0.0, 0.0, 0.4327], ["C", 0.1667, 0.3333, 0.4327], ["C", 0.3333, 0.6667, 0.4327], ["C", 0.3333, 0.1667, 0.4327], ["C", 0.5, 0.5, 0.4327], ["C", 0.6667, 0.8333, 0.4327], ["C", 0.5, 1.0, 0.4327], ["C", 0.6667, 0.3333, 0.4327], ["C", 0.8333, 0.6667, 0.4327], ["C", 0.8333, 0.1667, 0.4327], ["Si", 1.0, 0.5, 0.3901], ["Si", 0.1667, 0.8333, 0.3901], ["Si", 0.0, 0.0, 0.3901], ["Si", 0.1667, 0.3333, 0.3901], ["Si", 0.3333, 0.6667, 0.3901], ["Si", 0.3333, 0.1667, 0.3901], ["Si", 0.5, 0.5, 0.3901], ["Si", 0.6667, 0.8333, 0.3901], ["Si", 0.5, 1.0, 0.3901], ["Si", 0.6667, 0.3333, 0.3901], ["Si", 0.8333, 0.6667, 0.3901], ["Si", 0.8333, 0.1667, 0.3901], ["C", 0.1667, 0.6667, 0.3759], ["C", 0.3333, 0.0, 0.3759], ["C", 0.1667, 0.1667, 0.3759], ["C", 0.3333, 0.5, 0.3759], ["C", 0.5, 0.8333, 0.3759], ["C", 0.5, 0.3333, 0.3759], ["C", 0.6667, 0.6667, 0.3759], ["C", 0.8333, 0.0, 0.3759], ["C", 0.6667, 0.1667, 0.3759], ["C", 0.8333, 0.5, 0.3759], ["C", 0.0, 0.8333, 0.3759], ["C", 0.0, 0.3333, 0.3759], ["H", 0.1667, 0.6667, 0.3518], ["H", 0.3333, 0.0, 0.3518], ["H", 0.1667, 0.1667, 0.3518], ["H", 0.3333, 0.5, 0.3518], ["H", 0.5, 0.8333, 0.3518], ["H", 0.5, 0.3333, 0.3518], ["H", 0.6667, 0.6667, 0.3518], ["H", 0.8333, 0.0, 0.3518], ["H", 0.6667, 0.1667, 0.3518], ["H", 0.8333, 0.5, 0.3518], ["H", 0.0, 0.8333, 0.3518], ["H", 0.0, 0.3333, 0.3518], ["Si", 0.001, 0.5032, 0.9987], ["Si", 0.1646, 0.8323, 0.9998], ["Si", 0.0021, 0.0014, 0.0002], ["Si", 0.1664, 0.3366, 0.9998], ["Si", 0.3363, 0.6702, 0.0001], ["Si", 0.3348, 0.1728, 0.998], ["Si", 0.5054, 0.5058, 0.0008], ["Si", 0.667, 0.8353, 0.0024], ["Si", 0.5005, 0.9967, 0.0007], ["Si", 0.6682, 0.3326, 0.9975], ["Si", 0.836, 0.6725, 0.0024], ["Si", 0.834, 0.1676, 0.999], ["C", 0.1684, 0.6681, 0.0137], ["C", 0.3333, 0.0025, 0.0125], ["C", 0.1688, 0.1697, 0.0138], ["C", 0.3366, 0.5031, 0.0138], ["C", 0.5005, 0.8336, 0.0157], ["C", 0.5032, 0.3365, 0.0129], ["C", 0.6682, 0.6694, 0.0155], ["C", 0.8347, 0.0017, 0.0144], ["C", 0.6663, 0.167, 0.0135], ["C", 0.8326, 0.501, 0.0133], ["C", 0.0029, 0.8358, 0.0153], ["C", 0.9995, 0.3358, 0.0137], ["Si", 0.1668, 0.6666, 0.0563], ["Si", 0.3331, 0.0007, 0.0559], ["Si", 0.1672, 0.1672, 0.0562], ["Si", 0.3338, 0.5005, 0.0565], ["Si", 0.5, 0.8334, 0.0573], ["Si", 0.5006, 0.3336, 0.056], ["Si", 0.6666, 0.6668, 0.0575], ["Si", 0.8338, 0.0009, 0.0567], ["Si", 0.6668, 0.1671, 0.0561], ["Si", 0.8329, 0.4994, 0.0561], ["Si", 0.0009, 0.8339, 0.0571], ["Si", 0.9997, 0.3337, 0.0561], ["C", 0.1667, 0.5, 0.0707], ["C", 0.3333, 0.8333, 0.0707], ["C", 0.1667, 1.0, 0.0707], ["C", 0.3333, 0.3333, 0.0707], ["C", 0.5, 0.6667, 0.0707], ["C", 0.5, 0.1667, 0.0707], ["C", 0.6667, 0.5, 0.0707], ["C", 0.8333, 0.8333, 0.0707], ["C", 0.6667, 1.0, 0.0707], ["C", 0.8333, 0.3333, 0.0707], ["C", 0.0, 0.6667, 0.0707], ["C", 0.0, 0.1667, 0.0707], ["Si", 0.1667, 0.5, 0.1133], ["Si", 0.3333, 0.8333, 0.1133], ["Si", 0.1667, 1.0, 0.1133], ["Si", 0.3333, 0.3333, 0.1133], ["Si", 0.5, 0.6667, 0.1133], ["Si", 0.5, 0.1667, 0.1133], ["Si", 0.6667, 0.5, 0.1133], ["Si", 0.8333, 0.8333, 0.1133], ["Si", 0.6667, 1.0, 0.1133], ["Si", 0.8333, 0.3333, 0.1133], ["Si", 0.0, 0.6667, 0.1133], ["Si", 0.0, 0.1667, 0.1133], ["C", 0.1667, 0.6667, 0.1275], ["C", 0.3333, 0.0, 0.1275], ["C", 0.1667, 0.1667, 0.1275], ["C", 0.3333, 0.5, 0.1275], ["C", 0.5, 0.8333, 0.1275], ["C", 0.5, 0.3333, 0.1275], ["C", 0.6667, 0.6667, 0.1275], ["C", 0.8333, 0.0, 0.1275], ["C", 0.6667, 0.1667, 0.1275], ["C", 0.8333, 0.5, 0.1275], ["C", 0.0, 0.8333, 0.1275], ["C", 0.0, 0.3333, 0.1275], ["Si", 0.1667, 0.6667, 0.17], ["Si", 0.3333, 0.0, 0.17], ["Si", 0.1667, 0.1667, 0.17], ["Si", 0.3333, 0.5, 0.17], ["Si", 0.5, 0.8333, 0.17], ["Si", 0.5, 0.3333, 0.17], ["Si", 0.6667, 0.6667, 0.17], ["Si", 0.8333, 0.0, 0.17], ["Si", 0.6667, 0.1667, 0.17], ["Si", 0.8333, 0.5, 0.17], ["Si", 0.0, 0.8333, 0.17], ["Si", 0.0, 0.3333, 0.17], ["C", 1.0, 0.5, 0.184], ["C", 0.1667, 0.8333, 0.184], ["C", 0.0, 0.0, 0.184], ["C", 0.1667, 0.3333, 0.184], ["C", 0.3333, 0.6667, 0.184], ["C", 0.3333, 0.1667, 0.184], ["C", 0.5, 0.5, 0.184], ["C", 0.6667, 0.8333, 0.184], ["C", 0.5, 1.0, 0.184], ["C", 0.6667, 0.3333, 0.184], ["C", 0.8333, 0.6667, 0.184], ["C", 0.8333, 0.1667, 0.184], ["Si", 1.0, 0.5, 0.2266], ["Si", 0.1667, 0.8333, 0.2266], ["Si", 0.0, 0.0, 0.2266], ["Si", 0.1667, 0.3333, 0.2266], ["Si", 0.3333, 0.6667, 0.2266], ["Si", 0.3333, 0.1667, 0.2266], ["Si", 0.5, 0.5, 0.2266], ["Si", 0.6667, 0.8333, 0.2266], ["Si", 0.5, 1.0, 0.2266], ["Si", 0.6667, 0.3333, 0.2266], ["Si", 0.8333, 0.6667, 0.2266], ["Si", 0.8333, 0.1667, 0.2266], ["C", 0.1667, 0.6667, 0.2408], ["C", 0.3333, 0.0, 0.2408], ["C", 0.1667, 0.1667, 0.2408], ["C", 0.3333, 0.5, 0.2408], ["C", 0.5, 0.8333, 0.2408], ["C", 0.5, 0.3333, 0.2408], ["C", 0.6667, 0.6667, 0.2408], ["C", 0.8333, 0.0, 0.2408], ["C", 0.6667, 0.1667, 0.2408], ["C", 0.8333, 0.5, 0.2408], ["C", 0.0, 0.8333, 0.2408], ["C", 0.0, 0.3333, 0.2408], ["H", 0.1667, 0.6667, 0.2649], ["H", 0.3333, 0.0, 0.2649], ["H", 0.1667, 0.1667, 0.2649], ["H", 0.3333, 0.5, 0.2649], ["H", 0.5, 0.8333, 0.2649], ["H", 0.5, 0.3333, 0.2649], ["H", 0.6667, 0.6667, 0.2649], ["H", 0.8333, 0.0, 0.2649], ["H", 0.6667, 0.1667, 0.2649], ["H", 0.8333, 0.5, 0.2649], ["H", 0.0, 0.8333, 0.2649], ["H", 0.0, 0.3333, 0.2649], ["O", 0.8447, 0.8292, 0.709], ["O", 0.6349, 0.5664, 0.7875], ["Ta", 0.1791, 0.0714, 0.8898], ["Ta", 0.9775, 0.3824, 0.783], ["O", 0.4988, 0.0488, 0.7349], ["Ta", 0.9857, 0.6111, 0.8484], ["O", 0.3496, 0.1926, 0.961], ["O", 0.7371, 0.1265, 0.8549], ["O", 0.3373, 0.1672, 0.7213], ["O", 0.1961, 0.0786, 0.8467], ["O", 0.0013, 0.8, 0.8461], ["O", 0.7758, 0.3129, 0.7749], ["O", 0.9266, 0.5294, 0.8098], ["O", 0.866, 0.1613, 0.6553], ["Y", 0.1781, 0.01, 0.6853], ["O", 0.8331, 0.1635, 0.9626], ["O", 0.6787, 0.8503, 0.6536], ["O", 0.9718, 0.0902, 0.8584], ["O", 0.9121, 0.4264, 0.8686], ["O", 0.3256, 0.4066, 0.7733], ["Y", 0.2983, 0.2944, 0.8147], ["Ta", 0.0462, 0.7811, 0.9254], ["O", 0.7456, 0.5238, 0.8521], ["Ta", 0.3631, 0.5405, 0.6792], ["Ta", 0.337, 0.7286, 0.779], ["O", 0.2412, 0.9567, 0.9117], ["O", 0.0749, 0.6679, 0.8988], ["O", 0.1537, 0.5563, 0.7737], ["Ta", 0.6209, 0.9547, 0.8357], ["O", 0.4535, 0.8172, 0.8555], ["Y", 0.8595, 0.3992, 0.9262], ["O", 0.9951, 0.5117, 0.9624], ["O", 0.2515, 0.8417, 0.7037], ["O", 0.4969, 0.9747, 0.964], ["O", 0.6791, 0.3618, 0.6562], ["Y", 0.4845, 0.89, 0.6947], ["Y", 0.6774, 0.4062, 0.8045], ["O", 0.0124, 0.5054, 0.6534], ["O", 0.0824, 0.0996, 0.7979], ["O", 0.0039, 0.3139, 0.8189], ["Y", 0.7267, 0.5359, 0.6869], ["O", 0.3058, 0.8854, 0.7845], ["Ta", 0.3156, 0.6057, 0.8653], ["Ta", 0.1121, 0.6636, 0.6843], ["O", 0.6816, 0.8058, 0.9139], ["O", 0.4948, 0.9973, 0.6545], ["Ta", 0.582, 0.395, 0.8752], ["O", 0.4108, 0.2137, 0.7776], ["Ta", 0.9532, 0.2676, 0.8655], ["O", 0.4962, 0.7356, 0.8019], ["O", 0.1421, 0.8153, 0.6527], ["O", 0.3783, 0.231, 0.8962], ["Y", 0.0252, 0.3046, 0.6887], ["Y", 0.3237, 0.3664, 0.9317], ["Ta", 0.5029, 0.8128, 0.9344], ["O", 0.6572, 0.8251, 0.9649], ["Y", 0.4796, 0.1251, 0.9303], ["O", 0.5824, 0.4672, 0.7287], ["Ta", 0.8331, 0.9538, 0.6823], ["O", 0.3918, 0.5111, 0.8446], ["O", 0.1442, 0.8171, 0.9629], ["O", 0.8968, 0.2295, 0.9054], ["O", 0.7314, 0.0244, 0.7074], ["O", 0.5249, 0.5247, 0.9626], ["O", 0.6485, 0.2968, 0.8979], ["O", 0.9571, 0.2374, 0.7555], ["O", 0.0221, 0.1061, 0.7046], ["O", 0.4216, 0.7739, 0.7442], ["O", 0.5297, 0.9605, 0.9102], ["Ta", 0.6879, 0.7574, 0.7918], ["O", 0.126, 0.1858, 0.9114], ["O", 0.6674, 0.3207, 0.9603], ["O", 0.2904, 0.385, 0.7091], ["O", 0.5494, 0.5083, 0.9052], ["O", 0.9473, 0.6015, 0.706], ["O", 0.0002, 0.9942, 0.9642], ["O", 0.175, 0.3481, 0.9639], ["O", 0.1518, 0.4117, 0.8749], ["O", 0.7295, 0.8925, 0.7616], ["O", 0.8957, 0.8299, 0.7938], ["O", 0.7525, 0.8773, 0.8305], ["Ta", 0.9898, 0.9641, 0.8288], ["Y", 0.9704, 0.9962, 0.75], ["O", 0.8325, 0.6831, 0.6524], ["O", 0.496, 0.5097, 0.6543], ["O", 0.139, 0.9463, 0.7457], ["O", 0.4934, 0.3062, 0.8379], ["Y", 0.8944, 0.0472, 0.9307], ["Ta", 0.3951, 0.3526, 0.7393], ["Ta", 0.3368, 0.0374, 0.7545], ["O", 0.5993, 0.0249, 0.8], ["O", 0.5033, 0.6867, 0.6999], ["O", 0.3548, 0.6875, 0.9634], ["O", 0.8278, 0.6159, 0.9156], ["Ta", 0.6875, 0.6521, 0.9344], ["O", 0.1844, 0.3598, 0.6536], ["O", 0.318, 0.1565, 0.6541], ["O", 0.3324, 0.6765, 0.6534], ["Y", 0.7013, 0.089, 0.7541], ["O", 0.3841, 0.6473, 0.9063], ["O", 0.9933, 0.988, 0.653], ["O", 0.9896, 0.9058, 0.9047], ["O", 0.1821, 0.5417, 0.7001], ["O", 0.8326, 0.6947, 0.9657], ["O", 0.1756, 0.6412, 0.8426]]}, "structure_after_r2scan": {"lattice_angstrom": [[9.228, 5.328, 0.0], [-9.228, 5.328, 0.0], [0.0, 0.0, 44.437]], "sites_fractional": [["Si", 0.0001, 0.4997, 0.6155], ["Si", 0.1636, 0.8287, 0.616], ["Si", 0.9994, 0.998, 0.6152], ["Si", 0.1681, 0.3343, 0.6157], ["Si", 0.3338, 0.6677, 0.6159], ["Si", 0.3311, 0.1645, 0.6174], ["Si", 0.4994, 0.4977, 0.6156], ["Si", 0.666, 0.8344, 0.6157], ["Si", 0.4992, 0.0018, 0.6179], ["Si", 0.6694, 0.338, 0.6195], ["Si", 0.8323, 0.6704, 0.6168], ["Si", 0.8365, 0.1661, 0.6181], ["C", 0.1676, 0.6657, 0.602], ["C", 0.3314, 0.9979, 0.603], ["C", 0.1657, 0.1667, 0.6025], ["C", 0.3342, 0.5012, 0.6022], ["C", 0.4997, 0.8345, 0.6029], ["C", 0.5, 0.3315, 0.6034], ["C", 0.6645, 0.6666, 0.6024], ["C", 0.8332, 0.9995, 0.6023], ["C", 0.669, 0.1691, 0.6047], ["C", 0.8343, 0.5029, 0.6031], ["C", 0.0003, 0.8331, 0.6019], ["C", 0.0002, 0.3329, 0.6026], ["Si", 0.167, 0.6667, 0.5597], ["Si", 0.3329, 0.9996, 0.5604], ["Si", 0.1664, 0.1666, 0.56], ["Si", 0.3335, 0.5004, 0.5598], ["Si", 0.4998, 0.8335, 0.5602], ["Si", 0.5002, 0.3326, 0.5606], ["Si", 0.6662, 0.6665, 0.5599], ["Si", 0.8332, 0.0001, 0.5599], ["Si", 0.6673, 0.1675, 0.5612], ["Si", 0.8331, 0.5003, 0.5605], ["Si", 0.0002, 0.8331, 0.5598], ["Si", 0.9994, 0.3327, 0.5601], ["C", 0.1667, 0.5, 0.546], ["C", 0.3333, 0.8333, 0.546], ["C", 0.1667, 1.0, 0.546], ["C", 0.3333, 0.3333, 0.546], ["C", 0.5, 0.6667, 0.546], ["C", 0.5, 0.1667, 0.546], ["C", 0.6667, 0.5, 0.546], ["C", 0.8333, 0.8333, 0.546], ["C", 0.6667, 1.0, 0.546], ["C", 0.8333, 0.3333, 0.546], ["C", 0.0, 0.6667, 0.546], ["C", 0.0, 0.1667, 0.546], ["Si", 0.1667, 0.5, 0.5034], ["Si", 0.3333, 0.8333, 0.5034], ["Si", 0.1667, 1.0, 0.5034], ["Si", 0.3333, 0.3333, 0.5034], ["Si", 0.5, 0.6667, 0.5034], ["Si", 0.5, 0.1667, 0.5034], ["Si", 0.6667, 0.5, 0.5034], ["Si", 0.8333, 0.8333, 0.5034], ["Si", 0.6667, 1.0, 0.5034], ["Si", 0.8333, 0.3333, 0.5034], ["Si", 0.0, 0.6667, 0.5034], ["Si", 0.0, 0.1667, 0.5034], ["C", 0.1667, 0.6667, 0.4892], ["C", 0.3333, 0.0, 0.4892], ["C", 0.1667, 0.1667, 0.4892], ["C", 0.3333, 0.5, 0.4892], ["C", 0.5, 0.8333, 0.4892], ["C", 0.5, 0.3333, 0.4892], ["C", 0.6667, 0.6667, 0.4892], ["C", 0.8333, 0.0, 0.4892], ["C", 0.6667, 0.1667, 0.4892], ["C", 0.8333, 0.5, 0.4892], ["C", 0.0, 0.8333, 0.4892], ["C", 0.0, 0.3333, 0.4892], ["Si", 0.1667, 0.6667, 0.4467], ["Si", 0.3333, 0.0, 0.4467], ["Si", 0.1667, 0.1667, 0.4467], ["Si", 0.3333, 0.5, 0.4467], ["Si", 0.5, 0.8333, 0.4467], ["Si", 0.5, 0.3333, 0.4467], ["Si", 0.6667, 0.6667, 0.4467], ["Si", 0.8333, 0.0, 0.4467], ["Si", 0.6667, 0.1667, 0.4467], ["Si", 0.8333, 0.5, 0.4467], ["Si", 0.0, 0.8333, 0.4467], ["Si", 0.0, 0.3333, 0.4467], ["C", 1.0, 0.5, 0.4327], ["C", 0.1667, 0.8333, 0.4327], ["C", 0.0, 0.0, 0.4327], ["C", 0.1667, 0.3333, 0.4327], ["C", 0.3333, 0.6667, 0.4327], ["C", 0.3333, 0.1667, 0.4327], ["C", 0.5, 0.5, 0.4327], ["C", 0.6667, 0.8333, 0.4327], ["C", 0.5, 1.0, 0.4327], ["C", 0.6667, 0.3333, 0.4327], ["C", 0.8333, 0.6667, 0.4327], ["C", 0.8333, 0.1667, 0.4327], ["Si", 1.0, 0.5, 0.3901], ["Si", 0.1667, 0.8333, 0.3901], ["Si", 0.0, 0.0, 0.3901], ["Si", 0.1667, 0.3333, 0.3901], ["Si", 0.3333, 0.6667, 0.3901], ["Si", 0.3333, 0.1667, 0.3901], ["Si", 0.5, 0.5, 0.3901], ["Si", 0.6667, 0.8333, 0.3901], ["Si", 0.5, 1.0, 0.3901], ["Si", 0.6667, 0.3333, 0.3901], ["Si", 0.8333, 0.6667, 0.3901], ["Si", 0.8333, 0.1667, 0.3901], ["C", 0.1667, 0.6667, 0.3759], ["C", 0.3333, 0.0, 0.3759], ["C", 0.1667, 0.1667, 0.3759], ["C", 0.3333, 0.5, 0.3759], ["C", 0.5, 0.8333, 0.3759], ["C", 0.5, 0.3333, 0.3759], ["C", 0.6667, 0.6667, 0.3759], ["C", 0.8333, 0.0, 0.3759], ["C", 0.6667, 0.1667, 0.3759], ["C", 0.8333, 0.5, 0.3759], ["C", 0.0, 0.8333, 0.3759], ["C", 0.0, 0.3333, 0.3759], ["H", 0.1667, 0.6667, 0.3518], ["H", 0.3333, 0.0, 0.3518], ["H", 0.1667, 0.1667, 0.3518], ["H", 0.3333, 0.5, 0.3518], ["H", 0.5, 0.8333, 0.3518], ["H", 0.5, 0.3333, 0.3518], ["H", 0.6667, 0.6667, 0.3518], ["H", 0.8333, 0.0, 0.3518], ["H", 0.6667, 0.1667, 0.3518], ["H", 0.8333, 0.5, 0.3518], ["H", 0.0, 0.8333, 0.3518], ["H", 0.0, 0.3333, 0.3518], ["Si", 0.9994, 0.5038, 0.9981], ["Si", 0.1655, 0.8321, 0.9999], ["Si", 0.0019, 0.0021, 0.0013], ["Si", 0.166, 0.3346, 0.9991], ["Si", 0.3344, 0.6685, 0.0015], ["Si", 0.332, 0.1659, 0.9978], ["Si", 0.498, 0.5006, 0.0011], ["Si", 0.6639, 0.8357, 0.0014], ["Si", 0.5033, 0.0037, 0.0015], ["Si", 0.6657, 0.3381, 0.999], ["Si", 0.8355, 0.6708, 0.0012], ["Si", 0.8333, 0.169, 0.9999], ["C", 0.166, 0.6664, 0.0135], ["C", 0.3318, 0.0002, 0.0133], ["C", 0.1687, 0.1694, 0.0139], ["C", 0.333, 0.5011, 0.0143], ["C", 0.4993, 0.8349, 0.0154], ["C", 0.4981, 0.3333, 0.0133], ["C", 0.6666, 0.6682, 0.0141], ["C", 0.8325, 0.0014, 0.0143], ["C", 0.6685, 0.173, 0.0142], ["C", 0.8337, 0.5025, 0.0136], ["C", 0.0014, 0.8342, 0.0147], ["C", 0.0005, 0.3376, 0.013], ["Si", 0.1661, 0.6661, 0.0565], ["Si", 0.3324, 0.0, 0.0562], ["Si", 0.1676, 0.1674, 0.0563], ["Si", 0.3331, 0.4997, 0.0567], ["Si", 0.4999, 0.8335, 0.0572], ["Si", 0.4992, 0.3326, 0.0563], ["Si", 0.6667, 0.6668, 0.0568], ["Si", 0.8329, 0.0003, 0.0567], ["Si", 0.6674, 0.1686, 0.0565], ["Si", 0.8335, 0.4998, 0.0564], ["Si", 0.0005, 0.8332, 0.0569], ["Si", 0.0001, 0.3344, 0.056], ["C", 0.1667, 0.5, 0.0707], ["C", 0.3333, 0.8333, 0.0707], ["C", 0.1667, 1.0, 0.0707], ["C", 0.3333, 0.3333, 0.0707], ["C", 0.5, 0.6667, 0.0707], ["C", 0.5, 0.1667, 0.0707], ["C", 0.6667, 0.5, 0.0707], ["C", 0.8333, 0.8333, 0.0707], ["C", 0.6667, 1.0, 0.0707], ["C", 0.8333, 0.3333, 0.0707], ["C", 0.0, 0.6667, 0.0707], ["C", 0.0, 0.1667, 0.0707], ["Si", 0.1667, 0.5, 0.1133], ["Si", 0.3333, 0.8333, 0.1133], ["Si", 0.1667, 1.0, 0.1133], ["Si", 0.3333, 0.3333, 0.1133], ["Si", 0.5, 0.6667, 0.1133], ["Si", 0.5, 0.1667, 0.1133], ["Si", 0.6667, 0.5, 0.1133], ["Si", 0.8333, 0.8333, 0.1133], ["Si", 0.6667, 1.0, 0.1133], ["Si", 0.8333, 0.3333, 0.1133], ["Si", 0.0, 0.6667, 0.1133], ["Si", 0.0, 0.1667, 0.1133], ["C", 0.1667, 0.6667, 0.1275], ["C", 0.3333, 0.0, 0.1275], ["C", 0.1667, 0.1667, 0.1275], ["C", 0.3333, 0.5, 0.1275], ["C", 0.5, 0.8333, 0.1275], ["C", 0.5, 0.3333, 0.1275], ["C", 0.6667, 0.6667, 0.1275], ["C", 0.8333, 0.0, 0.1275], ["C", 0.6667, 0.1667, 0.1275], ["C", 0.8333, 0.5, 0.1275], ["C", 0.0, 0.8333, 0.1275], ["C", 0.0, 0.3333, 0.1275], ["Si", 0.1667, 0.6667, 0.17], ["Si", 0.3333, 0.0, 0.17], ["Si", 0.1667, 0.1667, 0.17], ["Si", 0.3333, 0.5, 0.17], ["Si", 0.5, 0.8333, 0.17], ["Si", 0.5, 0.3333, 0.17], ["Si", 0.6667, 0.6667, 0.17], ["Si", 0.8333, 0.0, 0.17], ["Si", 0.6667, 0.1667, 0.17], ["Si", 0.8333, 0.5, 0.17], ["Si", 0.0, 0.8333, 0.17], ["Si", 0.0, 0.3333, 0.17], ["C", 1.0, 0.5, 0.184], ["C", 0.1667, 0.8333, 0.184], ["C", 0.0, 0.0, 0.184], ["C", 0.1667, 0.3333, 0.184], ["C", 0.3333, 0.6667, 0.184], ["C", 0.3333, 0.1667, 0.184], ["C", 0.5, 0.5, 0.184], ["C", 0.6667, 0.8333, 0.184], ["C", 0.5, 1.0, 0.184], ["C", 0.6667, 0.3333, 0.184], ["C", 0.8333, 0.6667, 0.184], ["C", 0.8333, 0.1667, 0.184], ["Si", 1.0, 0.5, 0.2266], ["Si", 0.1667, 0.8333, 0.2266], ["Si", 0.0, 0.0, 0.2266], ["Si", 0.1667, 0.3333, 0.2266], ["Si", 0.3333, 0.6667, 0.2266], ["Si", 0.3333, 0.1667, 0.2266], ["Si", 0.5, 0.5, 0.2266], ["Si", 0.6667, 0.8333, 0.2266], ["Si", 0.5, 1.0, 0.2266], ["Si", 0.6667, 0.3333, 0.2266], ["Si", 0.8333, 0.6667, 0.2266], ["Si", 0.8333, 0.1667, 0.2266], ["C", 0.1667, 0.6667, 0.2408], ["C", 0.3333, 0.0, 0.2408], ["C", 0.1667, 0.1667, 0.2408], ["C", 0.3333, 0.5, 0.2408], ["C", 0.5, 0.8333, 0.2408], ["C", 0.5, 0.3333, 0.2408], ["C", 0.6667, 0.6667, 0.2408], ["C", 0.8333, 0.0, 0.2408], ["C", 0.6667, 0.1667, 0.2408], ["C", 0.8333, 0.5, 0.2408], ["C", 0.0, 0.8333, 0.2408], ["C", 0.0, 0.3333, 0.2408], ["H", 0.1667, 0.6667, 0.2649], ["H", 0.3333, 0.0, 0.2649], ["H", 0.1667, 0.1667, 0.2649], ["H", 0.3333, 0.5, 0.2649], ["H", 0.5, 0.8333, 0.2649], ["H", 0.5, 0.3333, 0.2649], ["H", 0.6667, 0.6667, 0.2649], ["H", 0.8333, 0.0, 0.2649], ["H", 0.6667, 0.1667, 0.2649], ["H", 0.8333, 0.5, 0.2649], ["H", 0.0, 0.8333, 0.2649], ["H", 0.0, 0.3333, 0.2649], ["O", 0.8338, 0.7809, 0.7089], ["O", 0.6137, 0.4834, 0.7904], ["Ta", 0.1299, 0.9739, 0.8881], ["Ta", 0.9637, 0.3016, 0.7913], ["O", 0.5009, 0.9869, 0.7344], ["Ta", 0.9587, 0.5186, 0.8576], ["O", 0.3375, 0.1639, 0.9604], ["O", 0.7302, 0.0268, 0.8555], ["O", 0.3586, 0.127, 0.718], ["O", 0.1714, 0.976, 0.8452], ["O", 0.9661, 0.7007, 0.8471], ["O", 0.7664, 0.2399, 0.7785], ["O", 0.9071, 0.4308, 0.8174], ["O", 0.8606, 0.163, 0.6547], ["Y", 0.1848, 0.9963, 0.6841], ["O", 0.8332, 0.1699, 0.9636], ["O", 0.6731, 0.8458, 0.6534], ["O", 0.9549, 0.9826, 0.8617], ["O", 0.8934, 0.3254, 0.8751], ["O", 0.3079, 0.3223, 0.7718], ["Y", 0.2829, 0.2004, 0.8123], ["Ta", 0.0258, 0.69, 0.93], ["O", 0.7221, 0.4198, 0.8578], ["Ta", 0.3594, 0.5172, 0.68], ["Ta", 0.3161, 0.6545, 0.7811], ["O", 0.2027, 0.8598, 0.9069], ["O", 0.0591, 0.5902, 0.8982], ["O", 0.1355, 0.4737, 0.7797], ["Ta", 0.5985, 0.8622, 0.8357], ["O", 0.4375, 0.7231, 0.8579], ["Y", 0.8275, 0.3063, 0.9297], ["O", 0.992, 0.5174, 0.9601], ["O", 0.2643, 0.8219, 0.7051], ["O", 0.5159, 0.0088, 0.9658], ["O", 0.6797, 0.3626, 0.6555], ["Y", 0.4997, 0.8755, 0.69], ["Y", 0.6675, 0.3305, 0.8082], ["O", 0.0136, 0.505, 0.6524], ["O", 0.0621, 0.0147, 0.7982], ["O", 0.9902, 0.2233, 0.8262], ["Y", 0.7325, 0.5296, 0.6877], ["O", 0.2781, 0.8099, 0.7793], ["Ta", 0.2909, 0.5138, 0.8661], ["Ta", 0.1192, 0.6452, 0.6842], ["O", 0.6596, 0.6961, 0.9187], ["O", 0.4918, 0.9945, 0.6541], ["Ta", 0.5441, 0.2843, 0.8775], ["O", 0.3954, 0.1297, 0.7758], ["Ta", 0.9398, 0.1697, 0.872], ["O", 0.4867, 0.6685, 0.8026], ["O", 0.146, 0.8056, 0.6534], ["O", 0.3334, 0.1379, 0.8931], ["Y", 0.0213, 0.2676, 0.6878], ["Y", 0.2758, 0.2935, 0.9284], ["Ta", 0.4851, 0.7115, 0.9341], ["O", 0.6513, 0.8289, 0.964], ["Y", 0.4065, 0.0176, 0.9296], ["O", 0.5833, 0.4351, 0.7287], ["Ta", 0.8311, 0.9105, 0.6825], ["O", 0.3503, 0.4138, 0.8426], ["O", 0.1554, 0.8144, 0.9624], ["O", 0.8466, 0.1146, 0.9084], ["O", 0.7398, 0.9883, 0.7079], ["O", 0.505, 0.5066, 0.9631], ["O", 0.6071, 0.1885, 0.9021], ["O", 0.9406, 0.153, 0.7637], ["O", 0.0162, 0.0664, 0.7052], ["O", 0.3829, 0.6712, 0.7454], ["O", 0.4881, 0.8569, 0.9142], ["Ta", 0.6727, 0.6783, 0.7903], ["O", 0.0835, 0.0952, 0.9101], ["O", 0.6698, 0.3624, 0.9613], ["O", 0.3, 0.3536, 0.7078], ["O", 0.523, 0.4058, 0.9067], ["O", 0.9549, 0.5902, 0.7051], ["O", 0.0044, 0.9946, 0.9656], ["O", 0.1745, 0.3396, 0.9629], ["O", 0.1361, 0.3242, 0.8822], ["O", 0.7118, 0.8196, 0.7611], ["O", 0.8788, 0.7455, 0.7915], ["O", 0.7383, 0.7949, 0.8284], ["Ta", 0.9705, 0.8693, 0.8278], ["Y", 0.9574, 0.9442, 0.7506], ["O", 0.8248, 0.6888, 0.653], ["O", 0.49, 0.4979, 0.6531], ["O", 0.1319, 0.9128, 0.7399], ["O", 0.4735, 0.214, 0.8378], ["Y", 0.8528, 0.9394, 0.9331], ["Ta", 0.3961, 0.3021, 0.737], ["Ta", 0.3234, 0.9651, 0.7497], ["O", 0.5715, 0.9457, 0.8023], ["O", 0.5076, 0.668, 0.6984], ["O", 0.3473, 0.6728, 0.9644], ["O", 0.8181, 0.5219, 0.9159], ["Ta", 0.6691, 0.5348, 0.9362], ["O", 0.1826, 0.3485, 0.6529], ["O", 0.315, 0.1522, 0.6534], ["O", 0.3317, 0.6646, 0.6543], ["Y", 0.6893, 0.0211, 0.7575], ["O", 0.362, 0.5431, 0.9078], ["O", 0.994, 0.9856, 0.6526], ["O", 0.9585, 0.8122, 0.9108], ["O", 0.1744, 0.5084, 0.6992], ["O", 0.8356, 0.6713, 0.9631], ["O", 0.1485, 0.5459, 0.8464]]}, "definitions": "The barrier for holes is the channel's valence edge less the insulator's, and that for electrons is the insulator's conduction edge less the channel's. By our own rule, the glass's valence edge passes over one filled level for every 20 anions, which in oxides usually puts it 0.2 to 0.7 eV under the highest, and with nitrogen can put it further. Its conduction edge passes over up to as many empty levels that are spread over fewer than ten atoms.", "run_times": ["r²SCAN and HSE06 on the channel's crystal (8 atoms): 8 s on 16 vCPUs (Intel Xeon).", "melt, quench and vibrations of the glass with PET-MAD, 6 runs (99 atoms): 1,060 to 2,200 s each on 4 vCPUs (AMD EPYC, Intel Xeon).", "r²SCAN relaxation of the glass in the DFT code, 6 runs (99 atoms): 220 to 513 s each on 16 vCPUs (AMD EPYC, Intel Xeon).", "levels of the glass in the DFT code, once with HSE06 and twice with dielectric-dependent PBE0, 6 runs (99 atoms): 176 to 459 s each on 16 vCPUs (AMD EPYC, Intel Xeon).", "melt and quench of the insulator on the channel with PET-MAD, 10 runs (273 atoms): 1,175 to 2,125 s each on 16 vCPUs (AMD EPYC, Intel Xeon).", "r²SCAN relaxation of the stack in the DFT code, 10 runs (369 atoms): 215 to 579 s each on 16 vCPUs (AMD EPYC, Intel Xeon)."]}